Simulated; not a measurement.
{"material": "ErH₂ on ZnO(10-10)", "family": "contacts to zinc oxide and gallium oxide", "design": {"semiconductor": "ZnO", "face": "(10-10)", "contact": "ErH2"}, "name": "ErH₂ on ZnO(10-10)", "semiconductor": "ZnO", "semiconductor_face": "(10-10)", "contact": "ErH2", "contact_structure": "relaxed from COD 9009012", "contact_space_group": "Fm-3m", "spin": "none, so any magnetic order is left out", "terminating_element": null, "segregated_element": null, "method": "Periodic cells of alternating semiconductor and contact, each with two interfaces and its own orientation of the contact, which takes the strain. The learned potential PET-MAD chose each cell's endings and arrangement. Our DFT code then relaxed all but the semiconductor's middle in r²SCAN (PAW, 480 eV). That build's own runs of the bulk crystals set its energies and levels against tables of the crystals' lattices, energies of formation and HSE06 band edges. A barrier joins r²SCAN's Fermi level to the bulk's HSE06 band edges through the electrostatic potential in that middle, with spin–orbit coupling in the valence edge. It and the interface energy are means of the cell's two interfaces. The interface energy is against the bulk semiconductor and the strained contact, whose strain energy is the learned potential's, at the chemical potentials given, which are in the middle of any range that is left free, and against the pure element for any added atoms. That with no reservoir has each cell at the potentials that favour it least, of those that the two crystals allow. A relaxation has settled once its forces are under 0.12 eV/Å and the next step promises under 0.03 eV, or once they are under 0.35 eV/Å and two steps have gained under 0.03 eV.", "check_against_measurements": {"summary": "This method failed its comparison with measurements on such contacts. Against published electron barriers of 28 contacts on ZnO and β-Ga₂O₃, it was 0.57 eV off (root mean square), and 0.28 eV too low on average. The difference between two contacts was 0.75 eV off, which is worse than the 0.25 eV of predicting none, as it makes barriers vary with the metal far more than measured ones do. Compounds and interface energies are unchecked. That comparison came before the search was made to favour stoichiometric faces, and a rerun of most of its cases was still worse than predicting none. The calculated gaps of ZnO and β-Ga₂O₃ are only 2.50 and 4.19 eV, against a measured 3.35 (as quoted in Allen's thesis, University of Canterbury, 2008) and 4.88 (as quoted by Mock et al., Physical Review B 96, 245205, 2017), so hole barriers are probably too low. So these values are this method's, and aren't known to be a real contact's.", "properties": {}}, "notes": ["the 4f electrons of Er are held in the core, as for a trivalent atom", "every interface is clean and at 0 K; the search lets the outer 3 to 4 Å of each crystal mix, which for a reactive metal can take up most or all of the contact, as that may be only 11 Å thick", "the search is short and can miss the lowest arrangement, and the barriers have no image lowering or band bending", "the k-mesh is shifted to leave out the zone's centre, so states at a band's very edge aren't sampled; a negative barrier means that the Fermi level lies in the band, and its size is rough", "VASP supplied the band edges' small steps from the k-mesh to the true extrema, and the spin–orbit shift", "the learned potential was given Y in place of Er", "in choosing the cells, any more or less O than a stoichiometric face has was priced at whichever end of the semiconductor's range of chemical potentials favours it least"], "caution": "Some of these results are doubtful; see the notes after them.", "electron_barrier_eV": -0.07, "hole_barrier_eV": 2.57, "hse06_band_gap_eV": 2.5, "interface_energy_J_per_m2": -3.77, "interface_energy_with_no_reservoir_J_per_m2": -1.39, "values_are": "means over the cells", "cells_without_a_result": 0, "barrier_standard_error_eV": 0.86, "barrier_standard_error_is": "from the difference between a cell's two interfaces", "chemical_potentials_against_the_elements_eV": {"Zn": -1.64, "O": -1.64, "Er": -1.17, "H": -0.59}, "cells": [{"contact_face": "(111)", "contact_strains_percent": [3.7, -3.4], "area_angstrom2": 33.8, "formula": "H26Er16O34Zn30", "electron_barrier_eV": -0.07, "hole_barrier_eV": 2.57, "interface_energy_J_per_m2": -3.77, "rough_electron_barriers_at_the_semiconductors_upper_and_lower_faces_from_the_field_in_its_middle_eV": [0.8, -0.93], "k_mesh": [6, 6, 1], "largest_force_eV_per_angstrom": 0.094, "relaxation_settled": true, "thickest_mixed_layer_angstrom": 5.6, "contact_atoms": 42, "contact_atoms_over_3.6_angstrom_from_the_semiconductors": 17, "structure_from_the_learned_potential": {"lattice_angstrom": [[3.239, 5.226, 0.0], [-3.239, 5.226, 0.0], [0.207, -3.673, 37.694]], "species": ["H", "H", "H", "H", "H", "H", "H", "H", "O", "Er", "Er", "O", "Er", "O", "O", "Zn", "O", "Zn", "Zn", "Zn", "O", "O", "Zn", "O", "O", "Zn", "Zn", "Zn", "O", "Zn", "O", "Zn", "O", "Zn", "O", "Zn", "O", "Zn", "O", "Zn", "O", "Zn", "O", "Zn", "O", "Zn", "O", "Zn", "O", "Zn", "O", "Zn", "O", "Zn", "O", "Zn", "O", "Zn", "O", "Zn", "Zn", "O", "O", "O", "O", "Zn", "Zn", "Zn", "Er", "Zn", "Zn", "O", "O", "Er", "Er", "Er", "H", "O", "O", "H", "O", "H", "H", "Er", "Er", "Er", "H", "H", "H", "H", "H", "H", "Er", "Er", "Er", "H", "H", "H", "H", "H", "H", "H", "H", "Er", "Er", "Er"], "cartesian_positions_angstrom": [[-1.531, 7.501, -19.298], [-0.469, 5.662, -19.014], [1.511, 5.17, -14.874], [-1.686, 3.547, -14.651], [-1.98, 7.268, -14.756], [-2.162, 5.476, -13.779], [-0.59, 8.633, -13.435], [-1.028, 1.786, -13.182], [0.098, 4.291, -12.459], [-2.022, 3.75, -12.285], [1.046, 2.245, -12.488], [-2.711, 5.598, -11.386], [1.476, 5.344, -11.08], [1.764, 7.658, -10.523], [2.225, 3.239, -10.89], [-1.962, 5.693, -9.59], [-0.043, 5.719, -9.439], [0.037, 7.782, -9.4], [-0.27, 2.2, -9.016], [3.238, 5.243, -7.552], [-0.012, 8.431, -7.578], [-0.035, 3.26, -7.461], [0.013, 5.215, -7.461], [1.641, 5.842, -6.57], [-1.606, 5.832, -6.526], [-1.623, 7.81, -6.543], [1.568, 7.835, -6.491], [1.62, 5.226, -4.653], [1.62, 3.246, -4.707], [-1.619, 5.233, -4.642], [-1.624, 3.249, -4.676], [0.0, 2.62, -3.74], [0.0, 0.64, -3.74], [0.0, 7.846, -3.74], [0.0, 5.866, -3.74], [0.0, 0.008, -1.87], [0.0, 8.479, -1.87], [0.0, 5.233, -1.87], [0.0, 3.253, -1.87], [1.619, 2.62, -0.935], [-1.619, 5.866, -0.935], [-1.619, 2.62, -0.935], [1.619, 5.866, -0.935], [-1.619, 5.233, 0.935], [-1.619, 3.253, 0.935], [1.619, 5.233, 0.935], [1.619, 3.253, 0.935], [0.0, 7.846, 1.87], [0.0, 5.866, 1.87], [0.0, 2.62, 1.87], [0.0, 0.64, 1.87], [0.0, 5.233, 3.74], [0.0, 3.253, 3.74], [0.0, 0.008, 3.74], [0.0, 8.479, 3.74], [-1.616, 2.63, 4.673], [1.611, 5.873, 4.655], [1.613, 2.637, 4.689], [-1.608, 5.881, 4.653], [-1.585, 5.212, 6.477], [1.624, 5.233, 6.482], [-1.628, 3.246, 6.563], [1.603, 3.262, 6.59], [0.022, 0.709, 7.273], [0.0, 5.863, 7.52], [-0.012, 7.909, 7.555], [-0.026, 2.705, 7.665], [-2.917, 5.732, 9.174], [0.312, 5.348, 9.583], [0.275, 8.608, 9.946], [-0.634, 2.473, 10.273], [-0.23, 5.567, 11.722], [-0.439, 9.002, 11.784], [-2.489, 5.61, 12.258], [0.602, 7.302, 12.8], [0.854, 3.98, 12.901], [-1.414, 3.799, 13.476], [2.136, 5.705, 13.552], [-1.575, 7.265, 13.614], [0.921, 7.419, 14.974], [-0.124, 5.225, 15.08], [-0.199, 9.034, 15.513], [-0.073, 2.081, 15.607], [1.922, 5.588, 15.808], [-1.164, 7.122, 15.807], [-1.314, 3.725, 16.053], [0.89, 7.17, 17.021], [-2.386, 5.508, 16.822], [0.93, 3.709, 16.811], [1.964, 5.393, 18.236], [-0.883, 3.332, 20.424], [-1.16, 7.135, 18.045], [0.986, 7.172, 19.236], [-2.407, 5.545, 19.192], [0.866, 3.661, 19.041], [-0.214, 8.91, 19.797], [-0.804, 0.963, 20.475], [-0.271, 5.446, 19.932], [1.542, 2.057, 20.291], [1.252, 4.368, 20.922], [0.678, 6.929, 21.493], [-2.55, 5.136, 21.487], [0.594, 3.35, 22.905], [-0.638, 8.55, 22.166], [-0.467, 1.631, 22.402], [-0.407, 5.022, 22.1]]}, "structure_relaxed_in_r2scan": {"lattice_angstrom": [[3.239, 5.226, 0.0], [-3.239, 5.226, 0.0], [0.39, -3.638, 37.456]], "species": ["H", "H", "H", "H", "H", "H", "H", "H", "O", "Er", "Er", "O", "Er", "O", "O", "Zn", "O", "Zn", "Zn", "Zn", "O", "O", "Zn", "O", "O", "Zn", "Zn", "Zn", "O", "Zn", "O", "Zn", "O", "Zn", "O", "Zn", "O", "Zn", "O", "Zn", "O", "Zn", "O", "Zn", "O", "Zn", "O", "Zn", "O", "Zn", "O", "Zn", "O", "Zn", "O", "Zn", "O", "Zn", "O", "Zn", "Zn", "O", "O", "O", "O", "Zn", "Zn", "Zn", "Er", "Zn", "Zn", "O", "O", "Er", "Er", "Er", "H", "O", "O", "H", "O", "H", "H", "Er", "Er", "Er", "H", "H", "H", "H", "H", "H", "Er", "Er", "Er", "H", "H", "H", "H", "H", "H", "H", "H", "Er", "Er", "Er"], "cartesian_positions_angstrom": [[-1.678, 7.442, -19.275], [-0.623, 5.583, -19.271], [1.416, 5.198, -14.776], [-1.762, 3.628, -14.628], [-2.231, 7.532, -14.641], [-1.866, 5.614, -13.686], [-0.608, 8.705, -13.432], [-1.038, 1.837, -13.202], [0.105, 4.263, -12.306], [-2.003, 3.803, -12.29], [1.034, 2.292, -12.456], [-2.704, 5.628, -11.405], [1.505, 5.317, -11.04], [1.75, 7.642, -10.568], [2.297, 3.246, -10.944], [-1.969, 5.672, -9.588], [-0.019, 5.693, -9.458], [0.053, 7.772, -9.421], [-0.204, 2.314, -9.109], [3.271, 5.224, -7.542], [-0.012, 8.414, -7.584], [-0.04, 3.264, -7.46], [0.025, 5.228, -7.479], [1.664, 5.842, -6.585], [-1.588, 5.839, -6.516], [-1.627, 7.816, -6.551], [1.572, 7.836, -6.508], [1.622, 5.23, -4.669], [1.62, 3.25, -4.703], [-1.618, 5.229, -4.646], [-1.626, 3.245, -4.678], [0.0, 2.62, -3.74], [0.0, 0.64, -3.74], [0.0, 7.846, -3.74], [0.0, 5.866, -3.74], [0.0, 0.008, -1.87], [0.0, 8.479, -1.87], [0.0, 5.233, -1.87], [0.0, 3.253, -1.87], [1.619, 2.62, -0.935], [-1.619, 5.866, -0.935], [-1.619, 2.62, -0.935], [1.619, 5.866, -0.935], [-1.619, 5.233, 0.935], [-1.619, 3.253, 0.935], [1.619, 5.233, 0.935], [1.619, 3.253, 0.935], [0.0, 7.846, 1.87], [0.0, 5.866, 1.87], [0.0, 2.62, 1.87], [0.0, 0.64, 1.87], [0.0, 5.233, 3.74], [0.0, 3.253, 3.74], [0.0, 0.008, 3.74], [0.0, 8.479, 3.74], [-1.619, 2.638, 4.716], [1.615, 5.881, 4.651], [1.615, 2.645, 4.724], [-1.611, 5.888, 4.643], [-1.604, 5.262, 6.498], [1.626, 5.25, 6.509], [-1.666, 3.287, 6.577], [1.581, 3.279, 6.589], [0.013, 0.736, 7.339], [0.01, 5.916, 7.481], [-0.027, 7.954, 7.625], [-0.064, 2.742, 7.707], [-3.066, 5.456, 9.207], [0.069, 5.401, 9.549], [-0.784, 8.435, 9.981], [-0.186, 2.471, 10.285], [-0.209, 5.52, 11.763], [-0.244, 8.924, 11.904], [-2.431, 5.578, 12.294], [0.652, 7.206, 12.861], [0.993, 3.903, 12.786], [-1.273, 3.667, 13.561], [2.169, 5.644, 13.563], [-1.522, 7.236, 13.658], [0.921, 7.381, 14.954], [-0.134, 5.256, 15.16], [-0.18, 9.036, 15.404], [-0.07, 2.019, 15.603], [1.911, 5.544, 15.751], [-1.112, 7.128, 15.795], [-1.294, 3.69, 15.929], [0.846, 7.123, 16.939], [-2.348, 5.457, 16.748], [0.966, 3.681, 16.804], [1.921, 5.341, 18.224], [-0.86, 3.343, 20.572], [-1.143, 7.117, 18.199], [0.975, 7.176, 19.01], [-2.432, 5.47, 18.962], [0.889, 3.626, 18.965], [-0.208, 8.854, 19.702], [-0.717, 1.128, 20.123], [-0.289, 5.433, 19.654], [1.409, 2.134, 20.522], [1.331, 4.465, 20.851], [0.721, 6.97, 21.353], [-2.484, 5.196, 21.212], [0.621, 3.417, 22.714], [-0.582, 8.619, 22.026], [-0.305, 1.687, 22.044], [-0.356, 5.102, 21.918]]}}], "notes_on_the_results": {"notes": ["in cell 1 one or more of the contact's atoms have at least four O neighbours, as in their oxide, which the mixed layer's thickness can miss; the barrier is that of this reacted interface", "in cell 1 the two interfaces together hold much more O than the semiconductor's formula gives, as the search could add and remove atoms; a real contact with less O to draw on could have another barrier", "in the cell part of the thin contact has sheared or left its crystal's sites, and the interface energy includes what that gained", "at electron barriers under 0.37 eV the Fermi level is inside r²SCAN's own conduction band, whose electrons may hold the barrier up", "in its cell the two crystals have mixed, so the interface isn't abrupt: the barrier there is that of the mixed layer found, and not of the contact's own crystal and face, and the interface energy includes the heat of that reaction, as far as this thin cell and short search let it go", "the search could add or remove atoms at the chemical potentials given, as if from a reservoir, and the interface energy includes what that gained; had the two crystals been their only source, with pure elements left over, the same cells would give −1.39 J/m², or less if those elements reacted in turn", "the bulk lattices, and any relaxation that isn't's, with its printed forces, are from older builds, which hold a lanthanide's 4f shell in the core by other PAW files: pslibrary's, with an added f projector"]}, "run_times": ["structure search with the learned potential PET-MAD, 2 runs (106 to 157 atoms): 864 to 1,190 s each on 16 vCPUs (AMD EPYC).", "r²SCAN relaxation in our DFT code (106 atoms): 119 s on 16 vCPUs (Intel Xeon).", "r²SCAN single point of a contact's cell in our DFT code (106 atoms): 77 s on 16 vCPUs (AMD EPYC).", "r²SCAN single point of the bulk semiconductor in our DFT code (4 atoms): 3 s on 16 vCPUs (AMD EPYC).", "r²SCAN single points of the bulk references in our DFT code, 6 runs (2 to 4 atoms): 3 to 10 s each on 8 vCPUs (AMD EPYC, Intel Xeon)."]}